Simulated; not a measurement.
{"formula": "Ba5Sm8Mn4O21", "space_group": "I4/m", "property": "electric field gradients and quadrupole couplings", "method": {"name": "r²SCAN+U (U = 1.7 eV on Mn)", "program": "our DFT code", "known_error": "In our tests on 74 crystals, none a known magnet or with a U, 83 quadrupole couplings lay typically 10% from the measured ones, but small ones can be far off, and in four salts with nearly degenerate d orbitals Fe's Mössbauer splittings were mostly 1.6 to 3 times too large."}, "notes": ["The gradients are for atoms at rest. Vzz is the tensor's principal value of largest size. A coupling is the size of eQVzz/h, for the isotope's tabulated quadrupole moment Q (Stone, IAEA, INDC(NDS)-0833, 2021). A site's number counts its element's sites in the structure's order.", "The gradients are those of the magnetic state, whose order, uneven filling of the orbitals or slight distortion can give a site a gradient or an asymmetry that the structure's symmetry forbids. Where it makes a site's atoms differ, the largest is given. An NQR line leaves out the hyperfine field of that order, which would split it.", "Any hyperfine field from the 4f moments of Sm is left out.", "The remaining notes are on the crystal's structure and ground state.", "Sm is calculated as trivalent, with its 4f electrons held in the core, so their moment and levels are left out. Its PAW file is pslibrary's, regenerated with an added f projector that was set by agreement with VASP.", "Sm's empty 4f level may really lie below the conduction band, and narrow the gap.", "In our tests on oxides of divalent Mn or Ni, the gap in r²SCAN with a U was mostly too narrow, by up to 1.8 eV.", "r²SCAN+U can choose the wrong magnetic order, or give one to a crystal that really has none."], "caution": "Some of these results are doubtful; see the notes after them.", "structure": {"cell": {"a": 14.111, "c": 5.843}, "sites": [["Ba", "2a", 0, 0, 0], ["Ba", "8h", 0.1371, 0.4676, 0], ["Sm", "8h", 0.1687, 0.7529, 0], ["Sm", "8h", 0.3569, 0.5886, 0], ["Mn", "8h", 0.0402, 0.2514, 0], ["O", "2b", 0, 0, 0.5], ["O", "8h", 0.0341, 0.6245, 0], ["O", "16i", 0.047, 0.8213, 0.2487], ["O", "16i", 0.1477, 0.2594, 0.247]], "relaxed_in": "r²SCAN+U (U = 1.7 eV on Mn)", "starting_structure": "a measured one from the Crystallography Open Database"}, "values": {"sites": {"Ba1": {"Vzz_1e21_V_per_m2": -6.63, "asymmetry": 0.0, "isotope": "137Ba", "quadrupole_coupling_size_MHz": 37.8, "highest_NQR_line_MHz": 18.9}, "Ba2": {"Vzz_1e21_V_per_m2": 5.25, "asymmetry": 0.67, "isotope": "137Ba", "quadrupole_coupling_size_MHz": 29.9, "highest_NQR_line_MHz": 16.1}, "Sm1": {"Vzz_1e21_V_per_m2": null}, "Sm2": {"Vzz_1e21_V_per_m2": null}, "Mn": {"Vzz_1e21_V_per_m2": 3.94, "asymmetry": 0.14, "Vzz_axis": "at right angles to c", "isotope": "55Mn", "quadrupole_coupling_size_MHz": 31.5, "highest_NQR_line_MHz": 9.4}, "O1": {"Vzz_1e21_V_per_m2": 0.158, "asymmetry": 0.0, "isotope": "17O", "quadrupole_coupling_size_MHz": 0.098, "highest_NQR_line_MHz": 0.029}, "O2": {"Vzz_1e21_V_per_m2": 1.07, "asymmetry": 0.11, "isotope": "17O", "quadrupole_coupling_size_MHz": 0.66, "highest_NQR_line_MHz": 0.197}, "O3": {"Vzz_1e21_V_per_m2": -1.37, "asymmetry": 0.13, "isotope": "17O", "quadrupole_coupling_size_MHz": 0.849, "highest_NQR_line_MHz": 0.254}, "O4": {"Vzz_1e21_V_per_m2": -1.26, "asymmetry": 0.56, "isotope": "17O", "quadrupole_coupling_size_MHz": 0.778, "highest_NQR_line_MHz": 0.221}}}, "ground_state": {"method": "r²SCAN+U", "program": "our DFT code", "energy_above_hull_meV_per_atom": 0, "magnetic_order_without_4f_moments": "antiferromagnetic"}, "notes_on_the_results": {"notes": ["In 10²¹ V/m², Vzz comes out as +8.05 (asymmetry 0.10) at Sm1 and +7.32 (asymmetry 0.80) at Sm2. That isn't given as a value, since the 4f electrons are frozen as a round shell, which leaves out their own gradient.", "Among the atoms of Mn, Vzz lies along 2 different directions.", "By Löwdin's projections, Mn's d orbitals hold 5.27 electrons, and dxy + dx²−y² − (dxz + dyz)/2 − dz² is +0.05, with z along the axis of Vzz. These counts move charge from anions to cations, so they compare only between sites with like neighbours, and to about 0.03 electron. A positive imbalance makes Vzz more positive, but uneven p orbitals, which aren't counted, often outweigh it.", "Where the asymmetry is near 1, Vzz's sign and axis say little."]}, "run_times": {"this_property": ["Our DFT code, r²SCAN+U single point with electric field gradients (76 atoms, 48 k-points, spin-polarised): 9.9 min on 16 vCPUs (AMD EPYC).", "Our DFT code, r²SCAN+U single point (76 atoms, 48 k-points, spin-polarised): 3.4 min on 32 vCPUs (AMD EPYC).", "Together these used 4.4 vCPU-hours."]}}